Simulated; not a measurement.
{"material": "amorphous SiO₂/largely crystalline HfO₂ with an oxide layer of Ag, at 10.9×10¹⁴ cations/cm²", "family": "thinner and thicker dipole layers between amorphous silica and largely crystalline hafnia", "design": {"dopant": "Ag", "codopant": null, "share": 50, "cations": 12}, "added_cations_1e14_per_cm2": {"Ag": 10.88}, "method": "Learned potentials made this structure. NEP89 quenched the two films, and PET-MAD relaxed them, and then, with every mass set to 25 u, melted the middle of the stack at 5000 K, held it at 3200 K for 4.5 ps, cooled it to 1400 K in 9 ps and then to 100 K, and relaxed it. r²SCAN at 500 eV (PAW, Γ point, dipole correction) then relaxed it for up to 12 steps, towards 0.12 eV/Å. Atoms tagged 0 stayed where the potentials put them, and those tagged 2 moved as one body. The undoped stacks' and crystalline oxides' values were calculated beforehand in the DFT code, with the same PAW files. A threshold shift is the vacuum step of a blank, which is the same stack with a layer of HfO₂, less this stack's. The blank's layer has as many cations as this one. What HSE06 adds to the blank is taken from a blank with eight. No cell was tested for whether bonds still join the silica to the hafnia.", "check_against_measurements": "At this dose the method failed its check. With La, Al and Y, mean shifts from the blank were 0.37 V off, where predicting no shift gives 0.29, though the three came out in the measured order. From the stack with no layer, which wasn't the check's zero, they were 0.20 V off. The measured values were interpolated or scaled from other doses, and the other elements and quantities are unchecked at this one. No measured shift was compared for Ag.", "limits": "There is no silicon channel, gate metal or fixed charge, and the layer was put at the interface by hand. The potentials have no explicit long-range electrostatics. PET-MAD's energies favour large dipoles more than r²SCAN's do, so it probably exaggerates differences between layers. The slab's free faces can set its gap. The melt's height is fixed by an assumed volume for each oxide, which the added thickness mostly repeats.", "note": "This is one small glass. Its step scatters from glass to glass by 0.6 to 1.2 V, depending on the layer, so only the mean of many is a prediction. A state's shares are as the DFT code divides it among the atoms, and another division would give other shares.", "zero_of_the_shifts": "The blank only adds HfO₂ to HfO₂, which should shift nothing, yet its vacuum step lies 0.41 ± 0.05 V from that of the stack with no layer, for an unknown cause. So the zero of these shifts is unsure by about that much, and those from the blank were mostly more negative than the measured ones.", "threshold_shift_of_all_cells_V": {"mean": -1.134, "standard_error": 0.082, "cells": 111, "mean_from_the_stack_with_no_layer": -0.73}, "r2SCAN": {"vacuum_step_hafnia_less_silica_eV": 0.18, "slab_gap_eV": 0.652, "highest_filled_state_shares": {"Si": 0.0, "O": 0.8, "Hf": 0.04, "Ag": 0.16}, "lowest_empty_state_shares": {"Si": 0.02, "O": 0.33, "Hf": 0.02, "Ag": 0.63}, "threshold_shift_V": -1.904, "largest_force_left_eV_per_angstrom": 0.096, "dopants": {"Ag": {"effective_coordination_number": 3.14, "oxygen_bond_angstrom": 2.331, "share_of_its_oxygens_on_Si": 0.36, "share_of_its_oxygens_on_Hf": 0.76}}, "Si_O_Si_bridges": 43, "oxygens_on_one_Si": 10, "O_O_bonds": 0}, "structure_from_the_learned_potentials": {"cell_angstrom": [10.5, 10.5, 29.0], "elements": "Si Si O O Si O O Si O Si Si Si O O O O Si Si O O O O Si O O O O O Si O Si O O O O O Si O Si O Si O O O O O O O O O Si O Si Si Si Si O Si O O O O O Si Si O O O O O O Si O O O O O O Hf O O O O O Hf O O Hf O Hf O O Hf O O O Hf Hf O Hf Hf O O Hf O O O O Hf Hf O Hf Hf Hf O O O O Hf O O O O O O O Hf O Hf Hf O O Hf O O O O Hf Hf Hf O Hf O O O Ag Ag Ag Ag O O Ag O Ag Ag Ag Ag O Ag Ag O Ag", "tags": "100111101110010111010010101001011010100111000111111010001110000100111010112212212112222221111121121222211212222121211112221111112122212121211122111111111111111111", "positions_angstrom": [[5.492, 3.952, 13.895], [10.06, 7.42, 6.16], [2.42, 7.739, 7.299], [3.634, 7.998, 9.568], [8.169, 0.385, 12.134], [0.511, 3.527, 9.155], [6.322, 2.985, 9.903], [6.4, 3.985, 6.707], [4.785, 0.857, 10.495], [1.137, 2.056, 16.23], [3.496, 1.511, 14.291], [7.18, 6.887, 5.854], [9.618, 8.591, 7.212], [10.144, 2.011, 15.576], [2.889, 2.609, 8.223], [0.449, 9.461, 9.425], [10.361, 3.933, 10.55], [7.299, 4.226, 9.554], [6.654, 5.325, 5.764], [0.454, 5.352, 11.025], [2.307, 5.9, 5.503], [6.117, 7.909, 5.124], [4.975, 5.183, 11.001], [0.992, 3.598, 6.697], [4.065, 4.453, 9.875], [8.722, 7.001, 5.295], [9.708, 7.554, 10.516], [6.251, 1.048, 8.271], [8.091, 9.01, 7.577], [1.966, 2.078, 14.712], [3.432, 8.661, 8.149], [2.183, 0.547, 10.481], [10.194, 7.004, 13.006], [0.709, 1.144, 8.144], [8.736, 4.125, 10.295], [4.889, 4.062, 7.276], [0.295, 6.872, 11.521], [2.571, 5.163, 7.977], [4.986, 8.916, 5.749], [1.781, 7.536, 11.433], [1.522, 0.084, 9.066], [7.368, 0.898, 10.816], [0.806, 8.001, 5.256], [0.138, 6.085, 6.921], [6.625, 2.439, 6.126], [3.89, 0.347, 15.318], [3.315, 1.11, 12.736], [8.766, 6.905, 15.344], [0.262, 2.836, 11.636], [6.454, 5.439, 10.309], [3.326, 7.818, 11.122], [2.778, 10.134, 8.142], [9.534, 9.111, 10.122], [1.266, 2.675, 8.032], [3.678, 4.028, 8.343], [6.469, 0.862, 6.646], [4.314, 6.594, 11.568], [3.529, 0.316, 11.355], [5.076, 4.299, 12.353], [7.447, 4.266, 7.906], [7.717, 10.283, 6.59], [4.834, 8.659, 7.355], [3.55, 8.438, 5.062], [6.181, 1.38, 9.863], [1.484, 5.181, 6.752], [7.299, 7.582, 7.34], [4.928, 5.06, 14.984], [8.226, 9.346, 9.161], [8.816, 1.545, 13.048], [5.354, 0.035, 5.721], [3.741, 9.242, 11.803], [2.321, 7.546, 5.684], [10.324, 4.464, 14.003], [7.09, 3.912, 14.067], [3.488, 4.237, 23.887], [5.933, 7.732, 23.935], [7.176, 0.998, 20.339], [6.253, 5.98, 22.123], [7.37, 0.732, 22.402], [2.174, 6.846, 14.713], [3.532, 5.977, 21.926], [1.918, 4.419, 20.215], [2.22, 5.991, 18.125], [8.787, 9.479, 21.926], [7.371, 4.231, 22.409], [8.741, 7.732, 23.883], [3.487, 0.733, 23.878], [2.122, 7.729, 22.404], [5.928, 0.727, 23.927], [0.307, 6.33, 14.925], [6.612, 2.508, 18.311], [4.384, 1.055, 19.477], [7.84, 9.547, 19.381], [0.312, 7.858, 16.662], [8.735, 0.734, 23.879], [4.842, 4.474, 19.66], [10.406, 2.601, 13.581], [10.035, 5.98, 23.512], [8.238, 8.575, 17.678], [2.122, 4.231, 22.409], [4.786, 9.478, 23.506], [6.252, 2.482, 22.12], [1.007, 9.48, 22.124], [6.483, 5.994, 19.723], [7.095, 6.008, 17.861], [5.932, 4.227, 23.938], [7.196, 9.944, 13.007], [8.78, 2.485, 21.926], [4.784, 5.978, 23.514], [2.118, 0.732, 22.407], [3.531, 2.488, 21.928], [1.148, 7.866, 18.553], [7.373, 7.729, 22.408], [5.523, 2.519, 19.99], [1.003, 5.979, 22.117], [1.287, 0.693, 17.084], [0.133, 2.526, 19.482], [7.481, 7.692, 20.275], [8.572, 2.541, 19.479], [8.739, 4.237, 23.884], [3.535, 9.477, 21.922], [1.002, 2.48, 22.117], [10.451, 9.25, 19.299], [2.781, 9.136, 18.179], [2.341, 7.678, 20.296], [4.866, 7.155, 19.539], [0.604, 4.425, 18.519], [9.018, 0.714, 18.643], [10.034, 9.479, 23.513], [3.307, 5.844, 19.824], [0.683, 7.728, 23.934], [0.678, 0.732, 23.936], [4.784, 2.48, 23.513], [9.07, 4.023, 18.232], [0.682, 4.228, 23.934], [7.279, 4.079, 20.34], [3.491, 7.731, 23.877], [0.658, 0.608, 19.002], [10.033, 2.48, 23.511], [8.99, 6.652, 17.429], [1.621, 3.296, 17.112], [3.876, 9.602, 19.751], [6.258, 9.478, 22.115], [8.781, 5.982, 21.926], [2.141, 0.373, 20.284], [5.204, 0.681, 17.219], [5.764, 3.92, 16.909], [2.804, 8.755, 15.944], [8.303, 5.444, 12.861], [10.256, 6.379, 18.989], [10.414, 5.301, 16.601], [5.624, 8.227, 16.994], [5.868, 9.552, 18.864], [8.406, 3.784, 16.004], [3.317, 5.49, 16.381], [4.322, 7.366, 14.198], [6.69, 6.35, 15.183], [4.674, 2.617, 14.345], [9.61, 9.953, 16.371], [8.175, 8.5, 14.134], [9.378, 9.986, 11.472], [5.714, 9.711, 14.652]]}, "structure_after_r2SCAN": {"cell_angstrom": [10.5, 10.5, 29.0], "elements": "Si Si O O Si O O Si O Si Si Si O O O O Si Si O O O O Si O O O O O Si O Si O O O O O Si O Si O Si O O O O O O O O O Si O Si Si Si Si O Si O O O O O Si Si O O O O O O Si O O O O O O Hf O O O O O Hf O O Hf O Hf O O Hf O O O Hf Hf O Hf Hf O O Hf O O O O Hf Hf O Hf Hf Hf O O O O Hf O O O O O O O Hf O Hf Hf O O Hf O O O O Hf Hf Hf O Hf O O O Ag Ag Ag Ag O O Ag O Ag Ag Ag Ag O Ag Ag O Ag", "tags": "100111101110010111010010101001011010100111000111111010001110000100111010112212212112222221111121121222211212222121211112221111112122212121211122111111111111111111", "positions_angstrom": [[5.329, 3.854, 13.859], [10.06, 7.42, 6.16], [2.42, 7.739, 7.299], [3.62, 7.96, 9.551], [8.123, 0.316, 12.116], [0.513, 3.54, 9.143], [6.307, 2.957, 9.9], [6.4, 3.985, 6.707], [4.756, 0.811, 10.464], [0.985, 1.874, 16.162], [3.4, 1.382, 14.272], [7.18, 6.887, 5.854], [9.618, 8.591, 7.212], [10.006, 1.862, 15.483], [2.889, 2.609, 8.223], [0.433, 9.446, 9.411], [10.342, 3.88, 10.547], [7.288, 4.194, 9.555], [6.654, 5.325, 5.764], [0.418, 5.287, 11.068], [2.307, 5.9, 5.503], [6.117, 7.909, 5.124], [4.959, 5.132, 10.996], [0.992, 3.598, 6.697], [4.048, 4.435, 9.863], [8.722, 7.001, 5.295], [9.715, 7.507, 10.48], [6.251, 1.048, 8.271], [8.091, 9.01, 7.577], [1.849, 1.887, 14.663], [3.432, 8.661, 8.149], [2.158, 0.518, 10.471], [10.114, 6.976, 12.991], [0.709, 1.144, 8.144], [8.722, 4.074, 10.287], [4.889, 4.062, 7.276], [0.258, 6.817, 11.527], [2.571, 5.163, 7.977], [4.986, 8.916, 5.749], [1.757, 7.47, 11.427], [1.504, 0.069, 9.056], [7.334, 0.838, 10.798], [0.806, 8.001, 5.256], [0.138, 6.085, 6.921], [6.625, 2.439, 6.126], [3.803, 0.163, 15.23], [3.296, 1.062, 12.699], [8.533, 6.726, 15.231], [0.223, 2.725, 11.577], [6.441, 5.401, 10.318], [3.295, 7.764, 11.1], [2.778, 10.134, 8.142], [9.529, 9.068, 10.118], [1.266, 2.675, 8.032], [3.678, 4.028, 8.343], [6.469, 0.862, 6.646], [4.301, 6.55, 11.553], [3.505, 0.268, 11.328], [5.002, 4.176, 12.291], [7.447, 4.266, 7.906], [7.717, 10.283, 6.59], [4.834, 8.659, 7.355], [3.55, 8.438, 5.062], [6.157, 1.353, 9.86], [1.484, 5.181, 6.752], [7.299, 7.582, 7.34], [4.705, 5.057, 14.794], [8.223, 9.322, 9.159], [8.735, 1.496, 13.012], [5.354, 0.035, 5.721], [3.71, 9.193, 11.775], [2.321, 7.546, 5.684], [10.244, 4.364, 13.904], [6.911, 3.753, 14.076], [3.18, 4.022, 23.734], [5.626, 7.517, 23.782], [6.912, 0.782, 20.191], [5.945, 5.765, 21.97], [7.062, 0.517, 22.25], [2.065, 6.736, 14.617], [3.225, 5.762, 21.773], [1.613, 4.234, 20.056], [1.954, 5.812, 17.96], [8.479, 9.264, 21.773], [7.063, 4.016, 22.256], [8.433, 7.517, 23.73], [3.179, 0.518, 23.725], [1.814, 7.514, 22.251], [5.621, 0.512, 23.774], [0.174, 6.272, 14.902], [6.337, 2.28, 18.19], [4.128, 0.827, 19.337], [7.609, 9.337, 19.294], [0.095, 7.692, 16.496], [8.427, 0.519, 23.726], [4.533, 4.254, 19.504], [10.36, 2.511, 13.526], [9.727, 5.765, 23.359], [7.983, 8.328, 17.565], [1.814, 4.016, 22.256], [4.479, 9.263, 23.353], [5.944, 2.267, 21.967], [0.699, 9.266, 21.972], [6.182, 5.788, 19.608], [6.746, 5.846, 17.712], [5.624, 4.012, 23.785], [7.135, 9.861, 12.965], [8.473, 2.27, 21.773], [4.476, 5.763, 23.361], [1.811, 0.517, 22.254], [3.224, 2.273, 21.775], [0.882, 7.708, 18.425], [7.066, 7.514, 22.255], [5.208, 2.308, 19.885], [0.695, 5.764, 21.964], [1.109, 0.51, 17.007], [-0.181, 2.361, 19.285], [7.204, 7.462, 20.117], [8.254, 2.358, 19.326], [8.431, 4.022, 23.731], [3.227, 9.262, 21.769], [0.694, 2.265, 21.964], [10.159, 9.082, 19.134], [2.588, 8.892, 18.015], [2.048, 7.487, 20.135], [4.578, 6.95, 19.412], [0.338, 4.246, 18.387], [8.724, 0.536, 18.462], [9.726, 9.264, 23.36], [3.019, 5.637, 19.681], [0.376, 7.513, 23.781], [0.37, 0.517, 23.783], [4.476, 2.265, 23.36], [8.754, 3.955, 18.139], [0.374, 4.013, 23.781], [6.956, 3.861, 20.188], [3.183, 7.516, 23.724], [0.371, 0.45, 18.877], [9.725, 2.266, 23.358], [8.699, 6.382, 17.34], [1.432, 3.138, 17.019], [3.617, 9.387, 19.627], [5.95, 9.264, 21.962], [8.473, 5.767, 21.773], [1.854, 0.163, 20.114], [5.229, 0.458, 17.136], [5.553, 3.862, 16.896], [2.608, 8.569, 15.835], [8.241, 5.219, 12.894], [10.015, 6.219, 18.848], [10.163, 5.119, 16.465], [5.388, 7.947, 16.997], [5.63, 9.331, 18.784], [8.204, 3.504, 15.936], [3.221, 5.376, 16.331], [4.155, 7.288, 14.022], [6.491, 6.211, 15.059], [4.506, 2.553, 14.388], [9.217, 9.845, 16.283], [8.014, 8.347, 14.045], [9.347, 9.924, 11.476], [5.654, 9.665, 14.611]]}, "run_times": ["melt and quench of 2 cells with the learned potential PET-MAD, 64 runs (162 atoms): 2,714 to 6,648 s each on 4 vCPUs (AMD EPYC, Intel Xeon).", "r²SCAN relaxation, 126 runs (162 atoms): 126 to 1,139 s each on 16 vCPUs (AMD EPYC, Intel Xeon).", "HSE06 single point, 3 runs (162 atoms): 479 to 527 s each on 16 vCPUs (AMD EPYC)."]}